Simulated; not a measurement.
{"formula": "Ca3Zr3WN8", "space_group": "R-3m", "property": "relaxed structure and formation energy", "method": {"name": "r²SCAN", "program": "dft", "known_error": "On compounds other than oxides and halides in our tests, it missed measured formation enthalpies by 0.06 eV per atom and volumes by 1.6% on average. Its competing phases and elements may have used any of our builds. Put on one zero, their energies agreed within 0.13 meV per atom in nine of ten, but about one magnetic run in fifty ended in another state."}, "notes": ["A learned potential took the relaxation's first steps, and DFT finished it. No distortion of lower symmetry was looked for, except any that an order of spins or orbitals brings, so the crystal may be unstable against one.", "The values with spin–orbit coupling rest on a further run, with no atom moved. All the others leave it out.", "The hull is built from a list of measured and predicted phases of these elements, in the same method. Most of those were relaxed by a learned potential and then loosely by DFT, which in a few left the potential's cell as it was.", "In our tests the cohesive energies of 22 transition metals missed by 0.4 eV per atom on average, and a compound carries its elements' errors in proportion.", "A label such as N1 counts that element's sites, in the structure's order.", "The formation energy is relative to fcc Ca, ω-Zr (lower in r²SCAN than its usual form), bcc W and N₂ molecules.", "Our list of phases has no other structure of this formula, so none was compared."], "values": {"formation_energy_eV_per_atom": -1.484, "energy_above_hull_meV_per_atom": 50, "cohesive_energy_eV_per_atom": 6.12, "band_gap_eV": 0.75, "gap_is_direct": true, "least_direct_gap_eV": 0.75, "density_g_per_cm3": 5.64, "volume_Å3_per_atom": 13.55, "magnetic_order": "none", "formation_energy_with_spin_orbit_eV_per_atom": -1.48, "band_gap_with_spin_orbit_eV": 0.72, "least_direct_gap_with_spin_orbit_eV": 0.72, "dimensions_of_bonding": 3, "is_polar": false, "nearest_neighbours_Å": {"W–N": 2.06, "Zr–N": 2.22, "Ca–N": 2.46}, "neighbours": {"Ca": "6 N (2 at 2.46 and 4 at 2.47 Å) [CaN₆ octahedron, angles 75 to 105°]", "Zr": "6 N (2 at 2.22 and 4 at 2.24 Å), 4 Zr at 3.23 Å and 2 W at 3.23 Å [ZrN₆ octahedron, angles 78 to 102°]", "W": "6 N at 2.06 Å and 6 Zr at 3.23 Å [WN₆ octahedron, angles 87 to 93°]", "N1": "3 Zr at 2.22 Å and 3 Ca at 2.46 Å", "N2": "1 W at 2.06 Å, 2 Zr at 2.24 Å and 2 Ca at 2.47 Å"}, "shortest_distances_of_other_pairs_Å": {"Ca–Ca": 3.23, "Ca–Zr": 3.37, "Ca–W": 3.37}, "lowest_mixture_of_other_formulas": [{"formula": "Ca3W2N6", "space_group": "I4/mmm", "share_of_atoms": 0.367, "formation_energy_eV_per_atom": -1.102, "structure_is_by_analogy": true}, {"formula": "CaZr4N6", "space_group": "Cmcm", "share_of_atoms": 0.367, "formation_energy_eV_per_atom": -1.795, "structure_is_from": "Alexandria"}, {"formula": "CaZrN2", "space_group": "R-3m", "share_of_atoms": 0.267, "formation_energy_eV_per_atom": -1.767, "structure_is_from": "the Materials Project"}], "energy_above_that_mixture_meV_per_atom": 50}, "structure": {"cell": {"a": 6.464, "c": 16.846}, "sites": [["Ca", "9d", 0.5, 0, 0.5], ["Zr", "9e", 0.5, 0, 0], ["W", "3a", 0, 0, 0], ["N", "6c", 0, 0, 0.2621], ["N", "18h", 0.1543, 0.8457, 0.0664]], "relaxed_in": "r²SCAN", "before_relaxation": {"source": "a calculated one from the Alexandria database", "space_group": "R-3m", "cell": {"a": 6.505, "c": 16.961}, "sites": [["Ca", "9d", 0.5, 0, 0.5], ["Zr", "9e", 0.5, 0, 0], ["W", "3a", 0, 0, 0], ["N", "6c", 0, 0, 0.2614], ["N", "18h", 0.1545, 0.8455, 0.0669]]}}, "notes_on_the_results": {"notes": ["Through its 6 N, Ca shares edges with 4 Ca, 4 Zr and 2 W, and corners with 6 Zr. Through its 6 N, Zr shares edges with 4 Ca, 4 Zr and 2 W, and corners with 6 Ca. Through its 6 N, W shares edges with 6 Ca and 6 Zr.", "No moments survive from a start with parallel spins.", "The band gap is direct, at Γ.", "At its size, the gap in r²SCAN is typically 20 to 40% too narrow, by our tests, and can be under half the real one."]}, "run_times": {"relaxation_and_ground_state": ["The learned potential PET-MAD, first guess at the structure, which DFT may not use (15 atoms): 11 s on 4 vCPUs (AMD EPYC).", "r²SCAN single point, 3 runs (15 atoms): from 9 s (4×4×4 k-mesh) to 19 s (6×6×6 k-mesh) on 4 vCPUs (AMD EPYC), summing to 42 s.", "r²SCAN relaxation (15 atoms, 108 k-points, 4 steps): 9 s on 16 vCPUs (AMD EPYC).", "r²SCAN single point with band energies (15 atoms, 5×5×5 k-mesh, bands at 101 k-points): 12 s on 16 vCPUs (AMD EPYC).", "r²SCAN single point with band energies (15 atoms, 5×5×5 k-mesh, bands at 3 k-points): 10 s on 4 vCPUs (AMD EPYC).", "r²SCAN+SOC single point with band energies (15 atoms, 4×4×4 k-mesh, bands at 9 k-points): 10 s on 16 vCPUs (AMD EPYC).", "Together these used 12 vCPU-minutes."]}}